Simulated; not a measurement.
{"formula": "C7H9Cl4Hg2NO", "space_group": "P-1", "property": "spin–orbit splittings at the band edges", "method": {"name": "r²SCAN with spin–orbit coupling", "program": "dft", "known_error": "In our tests on 11 semiconductors with no atom heavier than tellurium, r²SCAN's split-off energies were typically 5% under the measured ones (in Carrier and Wei, arXiv:cond-mat/0403409), while its gaps are usually too narrow, and its spin splittings have had only one test against measurement (Sakano et al., arXiv:1205.3005)."}, "notes": ["The bands, and so the gap, were made self-consistent with spin–orbit coupling, with no atom moved.", "The crystal has an inversion, which with time reversal keeps every level twofold, so no band's spins are split.", "Coordinates of k are in the reciprocal axes of the conventional cell.", "The remaining notes are on the crystal's structure and ground state.", "The gap in r²SCAN+rVV10 is typically 20 to 30% too narrow, by our tests."], "structure": {"cell": {"a": 7.367, "b": 9.484, "c": 9.542, "alpha": 77.06, "beta": 78.83, "gamma": 87.79}, "sites": [["N", "2i", 0.2197, 0.1885, 0.0246], ["H", "2i", 0.0562, -0.0098, 0.3533], ["H", "2i", 0.0622, 0.1815, 0.2965], ["H", "2i", 0.1721, 0.8368, 0.1847], ["H", "2i", 0.2529, 0.8167, 0.9243], ["H", "2i", 0.2873, 0.2806, 0.8039], ["H", "2i", 0.3044, 0.0455, 0.7283], ["H", "2i", 0.279, 0.0979, 0.4628], ["H", "2i", 0.3885, 0.9812, 0.35], ["H", "2i", 0.5165, 0.7516, 0.6744], ["Hg", "2i", 0.2312, 0.5158, 0.5508], ["Hg", "2i", 0.2564, 0.3931, 0.0773], ["C", "2i", 0.1411, 0.0826, 0.2877], ["C", "2i", 0.1855, 0.0679, 0.1322], ["C", "2i", 0.1982, 0.9327, 0.0971], ["C", "2i", 0.2423, 0.9218, 0.9521], ["C", "2i", 0.2617, 0.1793, 0.8836], ["C", "2i", 0.2723, 0.0479, 0.8433], ["C", "2i", 0.3167, 0.0844, 0.3501], ["O", "2i", 0.4331, 0.2001, 0.2617], ["Cl", "2i", 0.0487, 0.307, 0.5583], ["Cl", "2i", 0.1394, 0.5649, 0.8192], ["Cl", "2i", 0.3667, 0.5805, 0.1622], ["Cl", "2i", 0.465, 0.7026, 0.4661]], "relaxed_in": "r²SCAN+rVV10", "starting_structure": "a measured one from the Crystallography Open Database"}, "values": {"r²SCAN_gap_without_the_coupling_eV": 3.31, "r²SCAN_gap_with_the_coupling_eV": 3.28, "valence_top_at": "near k = (0.02, −0.31, 0.4)", "conduction_bottom_at": "Γ", "valence_spin_splitting_meV": 0, "valence_spin_splitting_coefficient_α_eV_Å": 0, "conduction_spin_splitting_meV": 0, "conduction_spin_splitting_coefficient_α_eV_Å": 0}, "ground_state": {"method": "r²SCAN+rVV10", "program": "dft", "energy_above_hull_meV_per_atom": 179, "magnetic_order": "none"}, "notes_on_the_results": {"notes": ["Without the coupling, neither edge is a threefold level that lies clear of the other bands, so no split-off energy is given."]}, "run_times": {"this_property": ["r²SCAN single point, 2 runs (48 atoms): 9 s (18 k-points) and 16 s (72 k-points) on 16 vCPUs (AMD EPYC).", "r²SCAN single point with band energies, 3 runs (48 atoms, 18 k-points): from 17 s (bands at 22 k-points) to 27 s (bands at 77 k-points) on 16 vCPUs (AMD EPYC), summing to 64 s.", "r²SCAN+SOC single point with band energies (48 atoms, 18 k-points, with a search for the band edges over many further k-points): 38 s on 16 vCPUs (AMD EPYC).", "Together these used 34 vCPU-minutes."]}}